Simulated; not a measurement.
{"formula": "Li2Pt3B", "space_group": "P4_332", "property": "sound speeds, the Debye temperature, and rough estimates of the thermal conductivity", "method": {"name": "Christoffel's equation for sound, starting from the crystal as relaxed in vdW-DF2", "program": "VASP 6.6.1", "in_general": "The elastic constants, from strained cells in the ground state's own method, give the speeds and the Debye temperature. Cahill's model gives the conductivity of a glass, and Slack's formula a rough one for the crystal, with no scattering calculated and the anharmonicity guessed from Poisson's ratio. In our test on 51 measured crystals, with r²SCAN's elastic constants, Slack's was typically off by a factor of 2.6, either way. The ground state's own program gives the stresses. Our own scripts fit the elastic constants to them, and apply the published formulas."}, "values": {"longitudinal_sound_speed_of_a_polycrystal_in_km/s": null, "shear_sound_speed_of_a_polycrystal_in_km/s": null, "Debye_mean_of_the_sound_speeds_in_km/s": null, "highest_sound_speed_in_any_direction_in_km/s": null, "lowest_sound_speed_in_any_direction_in_km/s": null, "acoustic_impedance_of_a_polycrystal_in_MRayl": null, "Debye_temperature_from_the_elastic_constants_in_K": null, "least_lattice_thermal_conductivity_at_300_K_by_Cahill's_model_in_W/(m_K)": null, "lattice_thermal_conductivity_at_300_K_by_Slack's_formula_in_W/(m_K)": null}, "structure": {"cell": {"a": 7.018}, "sites": [["Li", "8c", 0.4481, 0.4481, 0.4481], ["Pt", "12d", 0.125, 0.6885, 0.5615], ["B", "4a", 0.125, 0.125, 0.125]], "relaxed_in": "vdW-DF2", "starting_structure": "a measured one from the Crystallography Open Database"}, "notes_on_the_results": {"notes": ["Sound, from the elastic constants by VASP's vdW-DF2: not settled. Two cells with opposite strains lie on average 2.59 meV per atom lower than they would if their stress were linear in the strain, so the stresses give no reliable elastic constants. That happens where a strain of that size tips the atoms towards another arrangement."]}, "run_times": {"this_calculation": ["The learned potential PET-OMat, finite-difference Hessian to precondition DFT's relaxation, 3 runs (24 atoms): 11 to 14 s each on 4 vCPUs (AMD EPYC), summing to 38 s.", "VASP, vdW-DF2 relaxation in a fixed cell for the elastic constants, 3 runs (24 atoms, 8×8×8 k-mesh): from 8.3 min (3 steps) to 2.4 h (17 steps) on 32 vCPUs (AMD EPYC), summing to 3.9 h.", "VASP, vdW-DF2 single point for the elastic constants (24 atoms, 8×8×8 k-mesh): 3.1 min on 32 vCPUs (AMD EPYC).", "Together these used 127 vCPU-hours."]}}